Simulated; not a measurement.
{"formula": "Na3Al(HPO4)(PO4)(OH)", "space_group": "C2/m", "property": "band gap under pressure", "method": {"name": "r²SCAN, from cells of slightly less and more volume with the shape and atoms relaxed, at 0 K", "program": "dft", "known_error": "In our tests of r²SCAN on nine mostly stiff crystals without moments, the gap's dE/d ln V was on average 1.0 eV from the measured one and its dE/dP 7 meV per GPa, though a soft crystal's error per GPa can be many times that."}, "notes": ["The remaining notes are on the crystal's structure and ground state.", "The gap in r²SCAN is typically 20 to 30% too narrow, by our tests."], "values": {"gap_slope_with_pressure_meV_per_GPa": 80.0, "gap_slope_with_log_volume_eV": -5.24, "least_direct_gap_slope_with_log_volume_eV": -5.26, "hydrostatic_bulk_modulus_GPa": 65.4}, "structure": {"cell": {"a": 15.23, "b": 7.046, "c": 7.018, "beta": 96.65}, "sites": [["Na", "4e", 0.25, 0.25, 0], ["Na", "4h", 0, 0.2349, 0.5], ["Na", "4i", 0.3874, 0, 0.7866], ["Al", "4f", 0.25, 0.25, 0.5], ["H", "4i", 0.0612, 0, 0.8971], ["H", "4i", 0.1916, 0, 0.6789], ["P", "4i", 0.1201, 0, 0.207], ["P", "4i", 0.3782, 0, 0.2752], ["O", "4i", 0.0264, 0, 0.2604], ["O", "4i", 0.1197, 0, 0.9791], ["O", "4i", 0.2414, 0, 0.6059], ["O", "4i", 0.3338, 0, 0.0697], ["O", "4i", 0.4781, 0, 0.2876], ["O", "8j", 0.1511, 0.321, 0.6163], ["O", "8j", 0.1715, 0.1799, 0.2733]], "relaxed_in": "r²SCAN", "starting_structure": "a calculated one from the Materials Project"}, "ground_state": {"method": "r²SCAN", "program": "dft", "energy_above_hull_meV_per_atom": 0, "band_gap_eV": 5.31, "magnetic_order": "none"}, "notes_on_the_results": {"notes": ["With 2% less and more volume (steps of 0.02 in ln V), and the shape and atoms relaxed, the pressure changes by +1.38 and −1.23 GPa, which is a bulk modulus of 65.4 GPa. Each 1% of volume changes a by 0.28%, b by 0.24% and c by 0.48%, and the angles too.", "The r²SCAN gap changes by +106 meV when squeezed and by −103 meV when stretched, so dE/d ln V is −5.24 eV and dE/dP is 80.0 meV per GPa.", "The least direct gap changes by +106 meV when squeezed and by −104 meV when stretched, so its dE/d ln V is −5.26 eV and its dE/dP is 80.4 meV per GPa."]}, "run_times": {"this_property": ["r²SCAN relaxation in a fixed cell, 7 runs (34 atoms, 120 k-points): from 17 s (2 steps) to 35 s (6 steps) on 16 vCPUs (AMD EPYC), summing to 3.1 min.", "r²SCAN single point with band energies, 3 runs (34 atoms): from 9 s (36 k-points, bands at 34 k-points) to 12 s (30 k-points, bands at 46 k-points) on 16 vCPUs (AMD EPYC), summing to 31 s.", "Together these used 57 vCPU-minutes."]}}